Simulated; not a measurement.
{"formula": "C15H13NO3", "space_group": "P-1", "property": "effective masses", "method": {"name": "r²SCAN+rVV10 without spin–orbit coupling or phonons, as the bare bands' conductivity masses, averaged over each edge's carriers at 300 K", "program": "The DFT code and BoltzTraP2 26.3.1"}, "notes": ["A carrier's mass is the harmonic mean over directions.", "The distance to the next band is the least at one k-point, among the states within 0.1 eV of the edge.", "Coordinates of k are in the reciprocal axes of the conventional cell."], "caution": "Some of these results are doubtful; see the notes after them.", "values": {"electron_mass_mₑ": 3.7, "electron_masses_by_direction_mₑ": {"at 19° from the normal to the ab plane": 2.0, "at 15° from b": 3.9, "at 29° from a": 23}, "electron_density_of_states_mass_mₑ": 5.6, "effective_density_of_conduction_states_at_300_K_per_cm3": 3.3e+20, "conduction_bottom_at": "near k = (−0.35, 0.58, 0.25)", "distance_to_the_next_conduction_band_eV": 0.11, "hole_mass_mₑ": 4.1, "hole_masses_by_direction_mₑ": {"at 15° from [11−1]": 1.8, "at 6° from [111]": 8.7, "at 5° from [1−10]": 19}, "hole_density_of_states_mass_mₑ": 4.4, "effective_density_of_valence_states_at_300_K_per_cm3": 2.3e+20, "valence_top_at": "zone-boundary point k = (0, 0.5, −0.5)", "distance_to_the_next_valence_band_eV": 0.19}, "structure": {"cell": {"a": 7.551, "b": 7.964, "c": 11.457, "alpha": 95.31, "beta": 104.28, "gamma": 117.31}, "sites": [["C", "2i", 0.1848, 0.131, 0.1579], ["C", "2i", 0.2063, 0.1448, 0.2929], ["C", "2i", 0.2421, 0.3617, 0.4621], ["C", "2i", 0.2428, 0.385, 0.7835], ["C", "2i", 0.2509, 0.5454, 0.742], ["C", "2i", 0.2533, 0.5996, 0.6247], ["C", "2i", 0.2423, 0.3797, 0.905], ["C", "2i", 0.255, 0.5454, 0.5072], ["C", "2i", 0.2524, 0.5303, 0.9837], ["C", "2i", 0.2675, 0.6996, 0.4452], ["C", "2i", 0.2618, 0.6982, 0.8219], ["C", "2i", 0.2706, 0.8391, 0.5268], ["C", "2i", 0.2642, 0.6936, 0.9424], ["C", "2i", 0.2719, 0.8515, 0.7554], ["C", "2i", 0.2841, 0.7111, 0.319], ["H", "2i", 0.0411, 0.1295, 0.1072], ["H", "2i", 0.0712, 0.0254, 0.3072], ["H", "2i", 0.1496, 0.5875, 0.2479], ["H", "2i", 0.175, -0.0042, 0.118], ["H", "2i", 0.239, 0.2689, 0.7243], ["H", "2i", 0.2382, 0.2555, 0.9384], ["H", "2i", 0.2552, 0.5226, 0.078], ["H", "2i", 0.2759, 0.9751, 0.5177], ["H", "2i", 0.2768, 0.8143, 1.0032], ["H", "2i", 0.2916, 0.8444, 0.2979], ["H", "2i", 0.3203, 0.2529, 0.1459], ["H", "2i", 0.3491, 0.1475, 0.3468], ["H", "2i", 0.4264, 0.711, 0.3132], ["O", "2i", 0.2188, 0.3259, 0.3407], ["O", "2i", 0.2492, 0.2494, 0.526], ["O", "2i", 0.2878, 0.0072, 0.7905], ["N", "2i", 0.2619, 0.7769, 0.6353]], "relaxed_in": "r²SCAN+rVV10", "starting_structure": "a measured one from the Crystallography Open Database"}, "ground_state": {"method": "r²SCAN+rVV10", "program": "dft", "energy_above_hull_meV_per_atom": 189, "magnetic_order": "none"}, "notes_on_the_results": {"notes": ["HSE06 puts the conduction bottom at zone-boundary point k = (−0.5, 0.5, 0.5), so the electrons' masses may differ from these.", "The remaining notes are on the crystal's structure and ground state.", "Its volume ends 8% smaller than in the measured structure from which it began. The calculation leaves out thermal and zero-point expansion.", "In our tests on crystals of molecules, so narrow a gap in r²SCAN+rVV10 was typically 25 to 40% narrower than HSE06's, which may itself be too narrow."], "on_the_method": {"known_error": "We have no test on crystals of molecules or on bands as narrow as its electrons' and holes', whose masses depend strongly on the functional, and whose real carriers often hop as small polarons."}}, "run_times": {"this_property": ["r²SCAN+rVV10 single point with band energies, 6 runs (64 atoms, 18 k-points): from 7 s (bands at 1 k-point) to 46 s (bands at 320 k-points) on 16 vCPUs (AMD EPYC), summing to 3.0 min.", "BoltzTraP2, band interpolation and Boltzmann transport (64 atoms, 4 bands, 532 irreducible k-points): 4 s on 4 vCPUs (AMD EPYC).", "Together these used 49 vCPU-minutes."]}}